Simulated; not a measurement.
{"formula": "Ba3SiO5", "space_group": "I4/mcm", "property": "a calculation that gave no result", "of": {"calculation": "a search for hops in a learned potential", "settings": {"ion": "Ba", "by": "interstitial"}}, "method": {"name": "a search for hops in a learned potential, for the crystal as relaxed in r²SCAN", "program": "UPET 0.3.1, and the DFT code"}, "notes": ["The remaining notes are on the crystal's structure and ground state.", "The gap in r²SCAN is typically 20 to 30% too narrow, by our tests."], "structure": {"cell": {"a": 7.299, "c": 11.274}, "sites": [["Ba", "4a", 0, 0, 0.25], ["Ba", "8h", 0.1825, 0.6825, 0], ["Si", "4b", 0, 0.5, 0.25], ["O", "4c", 0, 0, 0], ["O", "16l", 0.1272, 0.6272, 0.3373]], "relaxed_in": "r²SCAN", "starting_structure": "a measured one from the Crystallography Open Database"}, "ground_state": {"method": "r²SCAN", "program": "dft", "energy_above_hull_meV_per_atom": 0, "magnetic_order": "none"}, "notes_on_the_results": {"notes": ["No barrier is given for interstitial Ba, since the search in the learned potential failed to reach the saddle of a hop that may decide the barrier, and a second search, in PET-OMat, gave no sound path either. So DFT had no sound path to calculate. The search ran in the learned potential PET-MAD, in a supercell of 72 atoms that repeats every 10.3 Å, with the crystal's lattice held. The interstitial and its saddles were then relaxed again in a cell of 288 atoms (18.4 Å), whose energies are given. The potential has no notion of charge. The interstitial is a pair of Ba atoms 2.84 Å apart that share one Ba1 site. Energies are counted from the interstitial's lowest form. The lowest hops are one in which 4 atoms move together, by 3.12, 3.12, 1.42 and 1.42 Å, with its saddle at 0.53 eV (0.78 in the smaller cell); one in which the interstitial only turns in place, 2 atoms moving by 2.01 and 2.01 Å, at 0.95 eV; one in which 4 atoms move together, by 3.88, 3.88, 1.42 and 1.42 Å, at 1.03 eV; one in which 3 atoms move together, by 5.16, 1.42 and 1.42 Å, at 1.04 eV; one in which 3 atoms move together, by 5.28, 1.42 and 1.42 Å, at 1.05 eV. Of 17 candidate hops, 7 were followed to a saddle, and 2 of those proved to be several hops in a row. As the potential relaxes them, without DFT, the hops that it followed to a saddle cross the crystal along c at 0.53 eV, which fails a check and may be far off. That figure doesn't count as a value. Halfway along, and roughly relaxed by the potential in the smaller cell, one hop whose saddle wasn't reached lies at 0.56 eV. The search broke down there, so that is no result. Its band had its highest image at 4.37 eV when given up, which is no result either. The search was then repeated with PET-OMat as the potential. As the potential relaxes them, without DFT, the hops that it followed to a saddle cross the crystal along ⟨110⟩ at 0.48 eV, which fails a check and may be far off. That figure doesn't count as a value. Halfway along, and roughly relaxed by the potential in the smaller cell, one hop whose saddle wasn't reached lies at 0.67 eV. The search broke down there, so that is no result. Its band had its highest image at 6.00 eV when given up, which is no result either. Every barrier, place, length and energy here, but the perfect crystal's, comes from structures that the learned potential relaxed and DFT didn't. Fixed settings of the search for hops, unless a run says otherwise: BFGS relaxes the defect's forms to 0.015 eV/Å or for 150 steps, whichever comes first. A band starts with 5 to 9 images between its ends, and has springs of 1 eV/Å² and the improved tangent. FIRE moves it to 0.3 eV/Å or for 25 steps, and then, with its top image climbing and looser limits for the others, to 0.04 eV/Å or for 80 steps. A band that passes a resting place is split there. A top image that hasn't settled is then moved on its own, by BFGS. A hop is given up if its ends relax to other places, if over 0.12 eV/Å is left on its top image, or if an atom jumps over 2.2 Å between images. In a larger cell BFGS relaxes each form and saddle to 0.01 eV/Å or for 110 steps, with a saddle kept from moving along its band. Any band still running 120 minutes into the search is stopped, and so is any relaxation at 180 minutes. Within one search, any second potential only recalculates the energies, with no atom moved, and its figures aren't given here.", "In hindsight, the atoms don't move in step in the hops whose moves are 3.12, 3.12, 1.42 and 1.42 Å; and 3.88, 3.88, 1.42 and 1.42 Å; and 5.16, 1.42 and 1.42 Å; and 5.28, 1.42 and 1.42 Å, though they're said to move together. At the top of each path, at least one of them has under a third of the fastest one's pace, for the length of its move."]}, "run_times": {"this_calculation": ["The learned potential PET-MAD, relaxations and nudged elastic bands for an interstitial's hops (73 atoms, at least 7 paths, minima and saddles relaxed again with 289 atoms): 41 min on 16 vCPUs (AMD EPYC).", "The learned potential PET-OMat, relaxations and nudged elastic bands for an interstitial's hops (73 atoms, at least 9 paths, minima and saddles relaxed again with 289 atoms): 41 min on 16 vCPUs (AMD EPYC).", "Together these used 22 vCPU-hours."]}}